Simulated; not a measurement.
{"formula": "In3GaP4", "space_group": "P-43m", "property": "surface energy and band edges", "of": {"face": "(2 1 0)", "terminations": ["P, with 2 In at 0.56 Å beneath it as cut", "P, with InGa at 0.62 Å beneath it as cut"]}, "method": {"name": "r²SCAN on a slab, with HSE06 for the band edges that are marked so", "program": "dft", "known_error": "In our tests on ten faces, ionisation energies were on average 0.4 eV off in HSE06 and 0.8 in r²SCAN, and up to 1.1 and 1.7 too low (MgO), and seven faces' affinities 0.3 and 0.4 eV off on average, and up to 0.9 and 1.2; the surface energy is untested."}, "notes": ["The cut parts a slightly buckled plane of atoms, and a face that ends in the whole plane can have very different values.", "The cut breaks 9.3 In–P (2.55 Å) and 1.3 Ga–P (2.40 Å) bonds per nm², for the two new faces together.", "The slab's two sides differ, so its energy and stress are their means, and any pair of numbers is in the order of the terminations.", "The slab is bare and stoichiometric. A learned potential (PET-OMat) chose its cut and starting positions, from which r²SCAN relaxed it, with its middle held. A reconstruction may have been missed.", "The remaining notes are on the crystal's structure and ground state.", "The gap in r²SCAN is typically 20 to 30% too narrow, by our tests."], "caution": "Some of these results are doubtful; see the notes after them.", "structure": {"cell": {"a": 5.792}, "sites": [["In", "3c", 0, 0.5, 0.5], ["Ga", "1a", 0, 0, 0], ["P", "4e", 0.2388, 0.2388, 0.2388]], "relaxed_in": "r²SCAN", "starting_structure": "a calculated one from the Alexandria database", "slab": {"atoms": 48, "thickness_A": 15.5, "surface_cell": {"a": 5.79, "b": 12.95, "gamma": 90.0}}}, "values": {"mean_surface_energy_J_per_m2": 0.96, "ionisation_energy_eV": [5.07, 5.14], "electron_affinity_eV": [3.85, 3.92], "ionisation_energy_hse06_eV": [5.26, 5.33], "electron_affinity_hse06_eV": [3.68, 3.75], "mean_tensile_surface_stress_averaged_over_directions_N_per_m": 1.9, "outer_atoms_move_out_from_slab_middle_A": [{"P": -0.28}, {"P": -0.32}]}, "ground_state": {"method": "r²SCAN", "program": "dft", "energy_above_hull_meV_per_atom": 19, "magnetic_order": "none"}, "notes_on_the_results": {"notes": ["Relaxing forms new P–P bonds of 2.29 Å.", "It moves In atoms by up to 1.3 Å, so the values are of a face that has rearranged, and may no longer end as it was cut.", "Another cut of this face gives 1.01 J/m², as the mean of its two sides.", "Another cut of this face gives 1.02 J/m²."]}, "run_times": {"this_property": ["The learned potential PET-OMat, first guess at the structure, which DFT may not use (8 atoms): 8 s on 4 vCPUs (Intel Xeon).", "The learned potential PET-OMat, screening and relaxations of candidate slabs, 3 runs (at most 128 atoms): from 53 s (1 face) to 4.1 min (9 faces) on 16 vCPUs (Intel Xeon), summing to 6.0 min.", "r²SCAN single point, 18 runs: from 15 s (40 atoms, 12 k-points, cell with vacuum) to 5.8 min (96 atoms, 25 k-points, cell with vacuum) on 16 vCPUs (AMD EPYC), summing to 22 min.", "r²SCAN single point, 13 runs: from 5 s (8 atoms, 80 k-points) to 61 s (32 atoms, 8 k-points, cell with vacuum) on 4 vCPUs, summing to 4.5 min.", "r²SCAN relaxation in a fixed cell, 2 runs (24 atoms, cell with vacuum): 22 s (9 k-points, 4 steps) and 49 s (6 k-points, 5 steps) on 4 vCPUs (Intel Xeon).", "r²SCAN relaxation in a fixed cell, 8 runs (cell with vacuum): from 9 s (32 atoms, 9 k-points, 2 steps) to 6.0 min (96 atoms, 12 k-points, 6 steps) on 16 vCPUs (AMD EPYC), summing to 15 min.", "r²SCAN relaxation in a fixed cell (32 atoms, 6 k-points, cell with vacuum, 8 steps): 4 s on one H100 GPU.", "r²SCAN single point with band energies, 5 runs (cell with vacuum): from 27 s (32 atoms, 16 k-points, bands at 20 k-points) to 7.3 min (96 atoms, 25 k-points, bands at 14 k-points) on 16 vCPUs (AMD EPYC), summing to 12 min.", "r²SCAN single point with band energies, 2 runs (8 atoms, bands at 1 k-point): 4 s (5×5×5 k-mesh) and 4 s (32 k-points) on 4 vCPUs (AMD EPYC).", "HSE06 single point with band energies (8 atoms, 5×5×5 k-mesh, bands at 2 k-points): 61 s on 16 vCPUs (Intel Xeon).", "HSE06 single point, 3 runs (cell with vacuum): from 2.9 min (24 atoms, 9 k-points) to 3.2 min (24 atoms, 6 k-points) on 16 vCPUs (AMD EPYC), summing to 8.9 min.", "HSE06 single point, 2 runs (64 atoms, cell with vacuum): 27 min (4 k-points) and 28 min (2 k-points) on 32 vCPUs (AMD EPYC).", "Together these used 47 vCPU-hours and 4 s of an H100.", "These runs were for 6 cuts of its faces together."]}}